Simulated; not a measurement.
{"formula": "CaGaO(BO3)", "space_group": "Ccc2", "property": "point defect", "of": {"defect": "Be on B's site"}, "method": {"name": "r²SCAN supercell at one k-point, searched from several starting structures in PBEsol, corrected for its size, and set against HSE06's band edges", "program": "VASP 6.6.1, with our DFT code for the band edges and the permittivity, and pydefect 0.10.1 for the correction", "known_error": "Twenty-four acceptors' levels were 0.26 eV from measured ones on average, and mostly too deep; formation energies were 0.5 eV off for Schottky and Frenkel pairs, nearly all in halides, and a like calculation of neutral oxygen vacancies was 0.8 eV off."}, "notes": ["Charges from +3 to −1 were calculated, in a supercell of 84 atoms whose images lie 10.2 Å apart. There, at one mean-value k-point, away from Γ, VASP relaxed 15 defect structures with PBEsol, and then, with r²SCAN, the best at each charge that the defect held. A relaxation stops, often at its first step in the second functional, once it is predicted to gain under 4 meV more in the first or 8 meV in the second, and that gain is counted. One that runs out of steps may have up to 50 meV left. The size correction (after Kumagai and Oba) uses a static permittivity of 5.7 to 8.0 by axis.", "The remaining notes are on the crystal's structure and ground state.", "The gap in r²SCAN is typically 20 to 30% too narrow, by our tests."], "caution": "Some of these results are doubtful; see the notes after them.", "structure": {"cell": {"a": 8.302, "b": 15.485, "c": 5.846}, "sites": [["Ca", "8d", 0.1421, 0.0909, 0], ["Ga", "8d", 0.0178, 0.2941, 0.2731], ["B", "8d", 0.24, 0.3917, 0.5401], ["O", "8d", 0.0368, 0.2288, 0.0182], ["O", "8d", 0.129, 0.0569, 0.5735], ["O", "8d", 0.1528, 0.3701, 0.7333], ["O", "8d", 0.1971, 0.3641, 0.3229]], "relaxed_in": "r²SCAN", "starting_structure": "a measured one from the Crystallography Open Database"}, "values": {"host_band_gap_eV": 5.86, "stable_charges": [2, 1, 0, -1], "transition_levels": [{"charges": "+2/+1", "above_valence_band_eV": 0.82, "below_conduction_band_eV": 5.03}, {"charges": "+1/0", "above_valence_band_eV": 1.45, "below_conduction_band_eV": 4.41}, {"charges": "0/-1", "above_valence_band_eV": 1.67, "below_conduction_band_eV": 4.19}], "formation_energy_with_fermi_level_at_valence_band_top_eV": {"+2": 0.41, "+1": 1.24, "0": 2.68, "-1": 4.35}, "formation_energy_with_fermi_level_in_mid_gap_eV": 1.42, "growth_for_these_energies": {"favours_the_defect": "most", "chemical_potentials_from_elements_at_0_K_eV": {"Be": -4.86, "B": -5.13}, "in_equilibrium_with": ["the phases into which the crystal would decompose, in its place", "O₂ gas at 1000 K and 1 bar", "solid Ca₂B₂O₅ from the Materials Project", "solid BeO from the Materials Project", "solid Ca₃(BO₃)₂ from the Materials Project"]}, "unpaired_electrons": {"+2": 1, "+1": 0, "0": 1, "-1": 0}, "capture_of_a_carrier": {"charge_before": 0, "captures": "electron", "zero_phonon_line_eV": 4.19, "relaxation_energy_eV": 2.07, "mean_phonon_energy_meV": 58, "huang_rhys_factor": 35.7, "classical_barrier_to_nonradiative_capture_eV": 0.54, "emission_peak_if_radiative_eV": 2.11, "emission_width_at_300_K_eV": 0.91}}, "ground_state": {"method": "r²SCAN", "program": "our DFT code", "energy_above_hull_meV_per_atom": 10, "magnetic_order": "none"}, "notes_on_the_results": {"notes": ["Aligned by the mean electrostatic potential, HSE06's valence-band top lies 0.81 eV below r²SCAN's, and its conduction-band bottom 0.38 eV above r²SCAN's, whose gap is 4.66 eV with the supercell's settings. Unless it is said below, a deep level stays put while those edges move, so its depth changes by that edge's shift.", "At a charge of −1, it has 3 O at 1.51 to 1.54 Å, where B had 3 O at 1.38 Å. At a charge of 0, with one unpaired electron and 87% of the atoms' spin on two O, it has 3 O at 1.54 to 1.60 Å, where B had 3 O at 1.38 Å, and lies 0.8 Å off the site. At a charge of +1, it has 4 O at 1.51 to 1.72 Å, where B had 3 O at 1.38 Å, and lies 0.9 Å off the site, and one Ga atom has moved 0.9 Å away from the defect's site, and two O have formed a bond of 1.53 Å. At a charge of +2, with one unpaired electron and 89% of the atoms' spin on two O, it has 3 O at 1.47 to 1.62 Å, where B had 3 O at 1.38 Å (of which 1 O is now 1.86 Å away), and lies 1.1 Å off the site, and one Ga atom has moved 1.0 Å away from the defect's site, and two O have formed a bond of 1.37 Å.", "These energies put the crystal 10 meV per atom above its competing phases of other formulas, which is within the functional's error, so it is taken as level with them, which narrows the chemical potentials' range or fixes them.", "At a charge of 0 the defect can capture an electron from the conduction-band bottom, which frees 4.19 eV. The atoms then move, by 5.4 amu^½ Å in mass-weighted distance, and give 2.07 eV to phonons, so the emission peaks at 2.11 eV. Of that relaxation, 0.40 eV is the correction for the cell's size, mostly for the ions' polarisation beyond it. The motion and its forces are only those within the cell. By the forces that set off that motion, the phonons' mean energy is 58 meV, and so the Huang–Rhys factor is 36. That makes the band 0.82 eV wide at half its height in the cold, and 0.91 eV at 300 K. The two states' parabolas cross 0.54 eV up, which is the classical barrier to capture without light. Any error in HSE06's gap passes into these energies. Stiff modes rule the phonons' mean energy, so the Huang–Rhys factor is a lower bound. In our tests in GaN, this method's emission peaks were 0.15 to 0.9 eV too low.", "With the Fermi level at the valence-band top, the formation energy is 2.35 eV at a charge of +3. By these runs that charge is never stable, and in a larger cell the defect may not keep it.", "O₂ is taken as no richer than at 1000 K and 1 bar, and all else is at 0 K. With the Fermi level less than 1.50 eV below the conduction-band bottom its energy is below zero, so it would form until it had pushed the Fermi level back.", "By this method, the last hole at a charge of +2 is bound hardly more deeply, if at all, than one that traps itself in the perfect crystal, which gains 1.03 eV with its self-interaction avoided. So it may belong or pass to the host, and that charge may not be stable. The charge 0 is stable by only 0.11 eV, which is within this method's error, so it may not be stable at all. This Be has no valence electron left to give once the defect's charge is −1, so at +1 the further holes are on the host's atoms. Only the nearest neighbours are listed, so longer bonds may be left out. HSE06 often makes so wide a gap too narrow, by a few tenths of an eV or, in the widest, by over 2 eV, so levels may lie further from one edge or both than is given, and one just inside the true gap may be missed. The edges' error also passes into the formation energies of charged states, and of those with a shallow or localised carrier."]}, "run_times": {"this_property": ["Our DFT code, r²SCAN single point (28 atoms, 24 k-points): 9 s on 4 vCPUs (Intel Xeon 6975P-C).", "Our DFT code, HSE06 single point with band energies (28 atoms, 24 k-points, bands at 1 k-point): 1.7 min on 16 vCPUs (AMD EPYC).", "Our DFT code, r²SCAN single point with band energies (28 atoms, 48 k-points, bands at 4 k-points): 30 s on 4 vCPUs (AMD EPYC).", "Our DFT code, r²SCAN DFPT Γ-point phonons, permittivity and Born charges with their ground state (28 atoms, 24 k-points, further k-points of its own for the field's response): 82 s on 16 vCPUs (AMD EPYC).", "pydefect, finite-size charge corrections, 18 runs: 2 to 3 s each on 4 vCPUs (AMD EPYC), summing to 49 s.", "Its runs, timed or not, include those on the perfect crystal, and any on an element, but not those behind its hull of competing phases."]}}